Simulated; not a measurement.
{"formula": "EuCr(PO4)2", "space_group": "C2/c", "property": "magnetic ground state among collinear orders", "method": {"name": "r²SCAN+U (U = 1 eV on Cr)", "program": "dft", "known_error": "On oxides and halides with a U in our tests, it told rightly whether a magnet has a net moment or is an antiferromagnet in 158 of 184, missed measured ordered moments by 0.3 μB on average, and gave an order to 10 of 11 that really have none. Its competing phases and elements may have used any of our builds. Put on one zero, their energies agreed within 0.13 meV per atom in nine of ten, but about one magnetic run in fifty ended in another state."}, "notes": ["The moments are spins alone, and a site's is that within a sphere whose radius is about 0.4 of its atom's shortest bond.", "The polarisation is averaged over about 0.1 eV.", "r²SCAN can make the volume of a compound of divalent Eu 5% too small. It also binds trivalent Eu too weakly, by about 0.6 eV for each Eu atom beyond its usual error, in our test against measurement."], "caution": "Some of these results are doubtful; see the notes after them.", "structure": {"cell": {"a": 15.719, "b": 5.165, "c": 7.923, "beta": 116.97}, "sites": [["Eu", "4e", 0, 0.6665, 0.25], ["Cr", "4c", 0.25, 0.25, 0], ["P", "8f", 0.1405, 0.2315, 0.2571], ["O", "8f", 0.0419, 0.2826, 0.0922], ["O", "8f", 0.136, 0.0312, 0.8487], ["O", "8f", 0.1567, 0.4568, 0.3994], ["O", "8f", 0.2228, 0.223, 0.2085]], "relaxed_in": "r²SCAN+U (U = 1 eV on Cr)", "starting_structure": "a guess, made by putting other elements into another crystal's structure, and relaxing or resizing it with learned potentials"}, "values": {"magnetic_order": "ferromagnetic", "kind_of_order_is_decided_in_this_method": false, "net_moment_μB_per_formula_unit": 9.0, "magnetisation_T": 0.73, "site_moments_μB": {"Eu": 6.17, "Cr": 2.27}, "spin_polarisation_at_fermi_level_percent": 100, "whole_band_gap_of_the_insulating_spin_eV": 4.69, "list_of_orders": [{"order": "parallel spins", "energy_meV_per_magnetic_atom": 0}, {"order": "spins opposed in none of the Cr–Cr pairs at 4.73 Å, all at 7.02 Å, none of the Eu–Eu pairs at 4.32 Å and half of the Cr–Eu pairs at 3.53 Å", "energy_meV_per_magnetic_atom": 3.0}, {"order": "spins opposed in none of the Cr–Cr pairs at 4.73 Å, none at 7.02 Å, all of the Eu–Eu pairs at 4.32 Å and half of the Cr–Eu pairs at 3.53 Å", "energy_meV_per_magnetic_atom": 4.3}, {"order": "Cr opposed to Eu (spins opposed in none of the Cr–Cr pairs at 4.73 Å, none at 7.02 Å, none of the Eu–Eu pairs at 4.32 Å and all of the Cr–Eu pairs at 3.53 Å)", "energy_meV_per_magnetic_atom": 6.3}, {"order": "spins opposed in all of the Cr–Cr pairs at 4.73 Å, none at 7.02 Å, all of the Eu–Eu pairs at 4.32 Å and all of the Cr–Eu pairs at 3.53 Å", "energy_meV_per_magnetic_atom": 18.5}]}, "ground_state": {"method": "r²SCAN+U", "program": "dft", "energy_above_hull_meV_per_atom": 2}, "notes_on_the_results": {"notes": ["By their coarse meshes of k-points, the list's energies can be several meV off.", "Its Eu has a moment of about 6 μB, which marks it as trivalent, or nearly so. The real trivalent ion has no moment in its ground state, since its orbital moment, which is left out here, cancels its spin. r²SCAN+U also puts its one empty majority-spin 4f level at or just above the Fermi level, which closes any real gap or makes it far too narrow.", "The magnetic order is undecided, since the lowest states are too close to rank with confidence. One of them has opposed spins and no net moment, and the values are for another.", "This is the lowest state found from 12 collinear starts. The list's distances and energies, per Eu or Cr atom, are from rougher runs with fewer k-points, on the structure relaxed from parallel spins. With the full k-points, and relaxed only where that promised a gain, the best other state lies 3.1 meV per Eu or Cr atom higher. The list leaves out further states, from +7.9 up.", "The electrons with a U may settle in several states, and this is the lowest that a search found in this cell.", "The ground state's Fermi level lies about 0.3 eV below a gap of about 2.7 eV, with 2 holes between them for every 24 atoms. It is a half-metal, with its gap in the minority spin. r²SCAN puts europium's filled 4f states too high, which often closes a gap, and then makes its magnetic order and spin polarisation unreliable. In that functional the crystal's electrons nearly fill whole bands, so the real one may well be a semiconductor."]}}